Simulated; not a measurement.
{"formula": "Sc5Sb2Te2", "space_group": "Cmce", "property": "plasma frequency and Fermi velocity", "method": {"name": "r²SCAN", "program": "The DFT code and BoltzTraP2 26.3.1", "known_error": "In our tests on 28 metals, its plasma frequencies missed the measured ones by 13% in the median and were mostly too high, most of all in the magnets Fe and FeSn, at 1.7 and 2.6 times the measured."}, "notes": ["BoltzTraP2 interpolated the bands from 1555 irreducible k-points. The sums over the Fermi surface are at 300 K, without spin–orbit coupling. The plasma frequency is Drude's, unscreened. All electrons are taken to have one mean free path λ, which isn't calculated. Correlations that make electrons heavier are left out.", "These are the figures of the magnetic order that is given, and can change much with that order."], "caution": "The crystal's structure or ground state is in some doubt; see the notes after the results.", "structure": {"cell": {"a": 14.473, "b": 7.691, "c": 7.686}, "sites": [["Sc", "4a", 0, 0, 0], ["Sc", "16g", 0.1337, 0.154, 0.343], ["Sb", "8f", 0, 0.1477, 0.6445], ["Te", "8d", 0.2008, 0, 0]], "relaxed_in": "r²SCAN", "starting_structure": "a calculated one from the Alexandria database"}, "values": {"plasma_frequency_eV": 1.78, "rms_fermi_velocity_1e5_m_per_s": 1.85, "resistivity_times_mean_free_path_1e-16_ohm_m2": 31.1, "lowest_plasma_frequency_eV": 1.69, "highest_plasma_frequency_eV": 1.83, "resistivity_times_mean_free_path_along_best_axis_1e-16_ohm_m2": 29.9, "resistivity_times_mean_free_path_along_worst_axis_1e-16_ohm_m2": 33.6, "spin_polarisation_of_current_percent": -3}, "ground_state": {"method": "r²SCAN", "program": "dft", "energy_above_hull_meV_per_atom": 90, "magnetic_order": "ferromagnetic", "kind_of_order_is_decided_in_this_method": false}, "notes_on_the_results": {"notes": ["The plasma frequency is 1.83 eV along a, 1.81 along b and 1.69 along c, with a root mean square of 1.78.", "The resistivity times λ is 29.9 × 10⁻¹⁶ Ω m² along b, 30.1 along a and 33.6 along c, with a harmonic mean of 31.1.", "The mean plasma frequency is 1.24 eV for the majority spin and 1.28 eV for the minority spin, which add in squares. In these sums the two spins have 0.32 and 0.52 states per eV and atom, with root-mean-square velocities of 2.08 and 1.69 × 10⁵ m/s. With one relaxation time, the current's spin polarisation is 3%, in favour of the minority spin.", "The remaining notes are on the crystal's structure and ground state.", "The magnetic order is undecided, since the lowest states are too close to rank with confidence. DFT often gives a metal weak moments that the real one lacks, so this one's may not be real."]}, "run_times": {"this_property": ["r²SCAN single point with band energies, 12 runs (18 atoms, 200 k-points, spin-polarised): from 51 s (bands at 42 k-points) to 2.3 min (bands at 518 k-points) on 16 vCPUs (AMD EPYC), summing to 21 min.", "BoltzTraP2, band interpolation and Boltzmann transport, 5 runs (18 atoms, 23 bands): from 5 s (42 irreducible k-points) to 18 s (1,555 irreducible k-points) on 4 vCPUs, summing to 40 s.", "Together these used 5.6 vCPU-hours."]}}